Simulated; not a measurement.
{"formula": "GeSi7", "space_group": "P-43m", "property": "Seebeck coefficient against doping and temperature", "of": {"carriers": "holes"}, "method": {"name": "Boltzmann equation at a constant relaxation time, on r²SCAN's bands with spin–orbit coupling", "program": "The DFT code and BoltzTraP2 26.3.1", "known_error": "In our tests on 18 doped crystals with gaps under 1 eV in r²SCAN, it missed 76 measured coefficients by 24 μV/K in the median, and nine in ten by under 100."}, "notes": ["BoltzTraP2 interpolated the bands from 187 k-points that symmetry leaves distinct, and misses further points near the edges by about 1 meV.", "Each mass is that of one parabolic band with as many holes and the same conductivity or Seebeck coefficient. Those are of the holes alone, and count the undoped crystal's own among them.", "While one sign of carrier conducts, the coefficient depends on how the relaxation time changes with energy, and not on its length. The second set of values has scattering in proportion to the density of states, which in doped crystals missed measurements by more, nearly always falling short, and sometimes had the wrong sign.", "The highest power factor is sought among the dopings of 10¹⁷ to 10²¹ per cm³ that give the coefficient the carriers' own sign, and leave the Fermi level within 0.5 eV of the gap.", "Doping only moves the Fermi level in the static crystal's bands, which is crude at 10²¹ per cm³. Phonon drag and polarons are left out, and whether the crystal can be so doped or so heated isn't calculated."], "caution": "Some of these results are doubtful; see the notes after them.", "structure": {"cell": {"a": 5.469}, "sites": [["Ge", "1a", 0, 0, 0], ["Si", "3c", 0, 0.5, 0.5], ["Si", "4e", 0.2525, 0.2525, 0.2525]], "relaxed_in": "r²SCAN", "starting_structure": "a calculated one from the Materials Project"}, "values": {"net_doping_per_cm3": [1e+18, 1e+19, 1e+20, 1e+21], "seebeck_coefficient_microvolt_per_K": {"300 K": [487, 295, 133, 34], "600 K": [569, 396, 209, 67], "900 K": [223, 418, 258, 97]}, "seebeck_coefficient_with_scattering_by_density_of_states_microvolt_per_K": {"300 K": [398, 214, 87, 19], "600 K": [460, 326, 155, 39], "900 K": [25, 326, 202, 59]}, "conductivity_over_relaxation_time_1e18_per_ohm_m_s": {"300 K": [0.08, 0.79, 8.0, 76], "600 K": [0.083, 0.8, 8.0, 75], "900 K": [0.3, 0.84, 7.8, 74]}, "undoped_seebeck_coefficient_microvolt_per_K": {"300 K": 117, "600 K": 150, "900 K": 120}, "undoped_seebeck_coefficient_with_scattering_by_density_of_states_microvolt_per_K": {"300 K": -499, "600 K": -181, "900 K": -63}, "undoped_conductivity_over_relaxation_time_1e18_per_ohm_m_s": {"300 K": 2.6e-05, "600 K": 0.021, "900 K": 0.28}, "undoped_carriers_of_each_sign_per_cm3": {"300 K": 170000000000000.0, "600 K": 1.5e+17, "900 K": 2.1e+18}, "fermi_level_below_the_valence_band_top_eV": {"300 K": [-0.07, -0.01, 0.08, 0.33], "600 K": [-0.21, -0.09, 0.05, 0.33], "900 K": [-0.3, -0.19, 0.0, 0.31]}, "conductivity_mass_in_electron_masses": {"300 K": [0.35, 0.36, 0.35, 0.37], "600 K": [0.35, 0.35, 0.35, 0.38], "900 K": [0.36, 0.36, 0.36, 0.38]}, "seebeck_mass_in_electron_masses": {"300 K": [0.95, 0.98, 1.1, 1.1], "600 K": [1.1, 1.1, 1.1, 1.1], "900 K": [1.1, 1.1, 1.1, 1.2]}, "highest_power_factor_over_relaxation_time_1e10_W_per_m_K2_s": {"300 K": 14, "600 K": 41, "900 K": 73}, "doping_at_that_power_factor_per_cm3": {"300 K": 1e+20, "600 K": 3e+20, "900 K": 5e+20}, "seebeck_coefficient_at_that_power_factor_microvolt_per_K": {"300 K": 110, "600 K": 132, "900 K": 135}, "gap_of_these_bands_eV": 0.56}, "ground_state": {"method": "r²SCAN", "program": "dft", "energy_above_hull_meV_per_atom": 4, "magnetic_order": "none"}, "notes_on_the_results": {"notes": ["The undoped crystal's own electrons and holes change the coefficient by 10 μV/K or more up to 10¹⁸ per cm³ at 600 K and up to 10¹⁹ at 900 K, and the second set's often at heavier doping and lower temperature too. Those values hang on the gap, and on giving electrons and holes the same relaxation time. r²SCAN usually makes a gap too narrow. HSE06 gives these bands a gap of 0.94 eV.", "The bands have a gap of 0.56 eV, against a gap of 0.59 eV without spin–orbit coupling.", "Within 0.3 eV of their top, the valence bands have maxima at Γ (one valley, shared by 2 bands) and at Γ (one valley, 0.08 eV lower).", "The undoped values hang on the gap, and the coefficient above all on the assumption that electrons and holes have the same relaxation time. At 300, 600 and 900 K the two sets disagree even in its sign, so the bands alone don't settle it. At 300 K they hold only for a perfect crystal, since a real one's defects can outnumber so few carriers. At 300 K the coefficient can be tens of μV/K off, since the sums count no state over 18 kT from the Fermi level.", "The remaining notes are on the crystal's structure and ground state.", "At its size, the gap in r²SCAN is typically 20 to 40% too narrow, by our tests, and can be under half the real one."]}, "run_times": {"this_property": ["r²SCAN+SOC single point with band energies (8 atoms, 108 k-points, bands at 19 k-points): 17 s on 4 vCPUs (AMD EPYC).", "r²SCAN+SOC single point with band energies, 3 runs (8 atoms, 108 k-points): from 9 s (bands at 52 k-points) to 12 s (bands at 64 k-points) on 16 vCPUs (AMD EPYC), summing to 31 s.", "BoltzTraP2, band interpolation and Boltzmann transport (8 atoms, 18 bands, 187 irreducible k-points): 7 s on 4 vCPUs (AMD EPYC).", "BoltzTraP2, band interpolation and search for valleys (8 atoms, 18 bands, 187 irreducible k-points): 7 s on 4 vCPUs (AMD EPYC).", "Together these used 10 vCPU-minutes."]}}